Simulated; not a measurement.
{"formula": "NiAuO2", "space_group": "P6_3/mmc", "property": "magnetocrystalline anisotropy and orbital moments", "method": {"name": "r²SCAN with spin–orbit coupling, by second variation with a local stand-in for r²SCAN's exchange–correlation kernel in the spins' response", "program": "dft", "known_error": "On 20 ferromagnetic metals in our tests, given their measured structures and orders, it had the measured easy direction for 15 and the anisotropy constant within a factor of two for 10, but another order can reverse its sign."}, "notes": ["The finest k-mesh has 3,528 points, with 62 empty bands and a smearing of 0.1 eV.", "The remaining notes are on the crystal's structure and ground state.", "r²SCAN+U can choose the wrong magnetic order, or give one to a crystal that really has none."], "caution": "The crystal's structure or ground state is in some doubt; see the notes after the results.", "structure": {"cell": {"a": 2.981, "c": 12.027}, "sites": [["Ni", "2a", 0, 0, 0], ["Au", "2c", "1/3", "2/3", 0.25], ["O", "4f", "1/3", "2/3", 0.0837]], "relaxed_in": "r²SCAN+U (U = 2.4 eV on Ni)", "starting_structure": "a calculated one from the Materials Project"}, "values": {"anisotropy_constant_MJ_per_m3": null}, "ground_state": {"method": "r²SCAN+U", "program": "dft", "energy_above_hull_meV_per_atom": 0, "magnetic_order": "ferromagnetic"}, "notes_on_the_results": {"notes": ["None of the figures below is given as a value, since it is an oxide or a halide that comes out as a metal, which is often false and then spoils the anisotropy.", "Spin–orbit coupling is added to the collinear state by second variation. In r²SCAN the spin moments within atomic spheres are Ni 1.19, Au −0.12 μB. This calculation leaves out the U, so its moments and gap differ from the ground state's. The net spin moment gives μ₀M = 0.27 T.", "The easy axis comes out as c. Spins at right angles to it, along a, cost 0.52 meV per magnetic atom more, so K = 1.79 MJ/m³, to within about 0.45 from the k-points and their smearing.", "Orbital moments within atomic spheres, in second variation, with the spins along c and then along a, and positive where parallel to the atom's spin: Ni 0.055 and 0.051; Au 0.031 and 0.062 μB.", "The remaining notes are on the crystal's structure and ground state.", "The crystal comes out as a metal with its U, which suits insulators: a U favours moments, and an order of charges or orbitals that would open a gap can be missed."]}, "run_times": {"this_property": ["r²SCAN single point with force-theorem magnetic anisotropy (8 atoms, 441 k-points, spin-polarised): 46 s on 4 vCPUs (AMD EPYC).", "r²SCAN single point with force-theorem magnetic anisotropy (8 atoms, 441 k-points, 3,528-point k-mesh for the non-self-consistent bands, spin-polarised): 32 s on 16 vCPUs (AMD EPYC).", "pymatgen, Ewald sums of magnetic dipoles: 1 s on 4 vCPUs (Intel Xeon).", "Together these used 12 vCPU-minutes."]}}